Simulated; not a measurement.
{"formula": "Ba3Ce2ZrAs6", "space_group": "C2/m", "property": "band gap", "method": {"name": "HSE06, without phonons or spin–orbit coupling, but for the values that name the coupling", "program": "dft", "known_error": "In our three tests on gaps that end in an empty f level, HSE06 without spin–orbit coupling lay 0 to 1.1 eV above the measured optical gap."}, "notes": ["Coordinates of k are in the reciprocal axes of the conventional cell.", "The remaining notes are on the crystal's structure and ground state.", "r²SCAN leaves the 4f electron of trivalent Ce at the Fermi level, which can make an insulator a metal. A partly filled 4f shell has several states in r²SCAN, and a calculation can end in one that is up to 0.1 eV per atom above the lowest."], "caution": "The crystal's structure or ground state is in some doubt; see the notes after the results.", "structure": {"cell": {"a": 7.414, "b": 12.838, "c": 7.799, "beta": 108.48}, "sites": [["Ba", "2a", 0, 0, 0], ["Ba", "4g", 0, 0.3321, 0], ["Ce", "4h", 0, 0.1664, 0.5], ["Zr", "2d", 0, 0.5, 0.5], ["As", "4i", 0.2472, 0, 0.7047], ["As", "8j", 0.2284, 0.3394, 0.7036]], "relaxed_in": "r²SCAN+rVV10", "starting_structure": "a calculated one from the Alexandria database"}, "values": {"band_gap_eV": 0.53, "gap_type": "indirect", "valence_top_at": "Γ", "conduction_bottom_at": "zone-boundary point k = (0, 1, 0)", "least_direct_gap_eV": 0.96, "least_direct_gap_at": "zone-boundary point k = (0.5, 0.5, −0.5)", "band_gap_with_spin_orbit_eV": 0.51}, "ground_state": {"method": "r²SCAN+rVV10", "program": "dft", "energy_above_hull_meV_per_atom": 22, "band_gap_eV": 0.48, "magnetic_order": "none"}, "notes_on_the_results": {"notes": ["The gap with spin–orbit coupling is HSE06's, less the 0.02 eV that the coupling takes from the gap in r²SCAN on this structure.", "The remaining notes are on the crystal's structure and ground state.", "Its Ce comes out tetravalent, with no moment, which is doubtful in a compound without N, O, F or Cl: in our tests Ce was trivalent in all 30 such compounds that had a gap and a measured structure, though most of their formulas ask for that. So the real crystal, if it exists, may have moments on Ce, and then a narrower gap or none, whatever the method's usual error."]}, "run_times": {"this_property": ["HSE06 single point with band energies (12 atoms, 45 k-points, bands at 11 k-points): 8.8 min on 16 vCPUs (Intel Xeon).", "r²SCAN single point, 2 runs (12 atoms): 19 s (3×3×3 k-mesh) and 39 s (5×5×5 k-mesh) on 4 vCPUs (Intel Xeon).", "r²SCAN single point with band energies (12 atoms, 80 k-points, bands at 136 k-points): 42 s on 16 vCPUs (Intel Xeon).", "r²SCAN single point with band energies (12 atoms, 80 k-points, bands at 17 k-points): 35 s on 4 vCPUs (Intel Xeon).", "r²SCAN+SOC single point with band energies (12 atoms, 45 k-points, with a search for the band edges over many further k-points): 63 s on 16 vCPUs (Intel Xeon).", "Together these used 2.9 vCPU-hours.", "Of these, the runs added for a study of the band edges with spin–orbit coupling (methods run: r²SCAN, r²SCAN+SOC) used 34 vCPU-minutes.", "A calculation may also rest on runs that weren't added for it."]}}